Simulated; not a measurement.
{"formula": "FePd8", "space_group": "I4/mmm", "property": "magnetic moments under pressure", "method": {"name": "r²SCAN, from cells of slightly less and more volume with the shape and atoms relaxed, at 0 K", "program": "dft", "known_error": "In our tests of r²SCAN on three strongly magnetic metals, the net moment's fall with pressure was within 12% of the measured one in two of them, but three times too small in YFe₂, and in 29 crystals whose d ln m/d ln V was 1 or more, another meta-GGA found no magnetic order in half, and typically differed by a factor of two in the rest."}, "notes": ["Those differ slightly, which adds to the error of any difference between the runs, and can by itself fail a check.", "The remaining notes are on the crystal's structure and ground state.", "r²SCAN can give a metal moments that are too large, or that the real one lacks, and can choose the wrong order."], "structure": {"cell": {"a": 8.248, "c": 3.885}, "sites": [["Fe", "2a", 0, 0, 0], ["Pd", "8h", 0.337, 0.337, 0], ["Pd", "8i", 0.3293, 0, 0]], "relaxed_in": "r²SCAN", "starting_structure": "a calculated one from the Open Quantum Materials Database"}, "values": {"log_moment_slope_with_log_volume": 0.36, "hydrostatic_bulk_modulus_GPa": 185}, "ground_state": {"method": "r²SCAN", "program": "dft", "energy_above_hull_meV_per_atom": 0, "magnetic_order": "ferromagnetic"}, "notes_on_the_results": {"notes": ["With 2% less and more volume (steps of 0.02 in ln V), and the shape and atoms relaxed, in the same magnetic order, the pressure changes by +3.89 and −3.49 GPa, which is a bulk modulus of 185 GPa. Each 1% of volume changes a by 0.33% and c by 0.34%.", "The integral of the spin density's size, which is 0.77 μB per atom, changes by −0.76% when squeezed and by +0.68% when stretched, so d ln m/d ln V is 0.36. The net moment changes by −0.046 and +0.042 μB per formula unit."]}, "run_times": {"this_property": ["r²SCAN relaxation in a fixed cell, 6 runs (9 atoms, 648 k-points, spin-polarised): from 16 s (1 step) to 25 s (3 steps) on 16 vCPUs (AMD EPYC), summing to 2.0 min.", "r²SCAN relaxation in a fixed cell (9 atoms, 648 k-points, spin-polarised, 3 steps): 75 s on 16 vCPUs (AMD EPYC).", "Together these used 53 vCPU-minutes."]}}